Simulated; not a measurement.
{"formula": "Sr3Pd2As4", "space_group": "C2/m", "property": "orbital make-up of the electronic states", "method": {"name": "r²SCAN, with Löwdin's projections of the states", "program": "our DFT code", "known_error": "In our tests on 61 crystals, our DFT code and VASP agreed within 0.05 eV on a centre and 1 point on a share nine times in ten, but another choice of orbitals often changes a share by 10 to 60% of itself, and typically moves a centre by 0.1 eV, or by 0.3 for an early metal's d and 0.7 for a metal's p."}, "notes": ["Our DFT code projects the states on free atoms' orbitals, made orthogonal by Löwdin's method, and our own script averages over energy, so counts and shares are approximate.", "A shell's centre is the mean energy of the middle 80% of its filled states, over all its element's atoms, and its marks are the means around their 10% and 90% points. Its count includes its share of the bonds, so a formally empty shell has one too.", "Energies are from the Fermi level, and states are counted down to −12 eV, or −17 for As 4s and As 4p. A shell may have gaps between its marks, so its centre is a mean and needn't be a level. Weight in a distant band can pull a mark far out, and the centre too.", "Densities of states are of both spins, and are converged to about 5%, except beside narrow peaks and in dips. Those at the Fermi level are averaged over about 0.1 eV, so beside a steep edge they take in its tail.", "The rest of the states lies in shells that aren't named, such as most elements' outer s, or in no orbital, as between the atoms. Most metals' empty p shells aren't projected on, so their neighbours' counts and shares take in part of that weight.", "The empty d shell of Sr is projected on for the shares, and not for the counts.", "The d shell of Sr is wide enough to take in part of the neighbours' states, so its weight at the Fermi level can be too high."], "values": {"filled_shells": {"Pd 4d": {"electrons_per_atom": 9.4, "centre_eV": -2.92, "lower_mark_eV": -4.4, "upper_mark_eV": -1.4}, "As 4s": {"electrons_per_atom": 1.7, "centre_eV": -11.01, "lower_mark_eV": -12.7, "upper_mark_eV": -6.1}, "As 4p": {"electrons_per_atom": 4.0, "centre_eV": -3.0, "lower_mark_eV": -5.7, "upper_mark_eV": -0.6}}, "states_at_the_fermi_level_per_eV_per_atom": 0.43, "mean_states_per_eV_per_atom_in_ranges_from_the_fermi_level": {"−1.5 to 0 eV": 0.52, "−0.3 to 0 eV": 0.54, "0 to 0.3 eV": 0.26, "0 to 1.5 eV": 0.19}, "shares_at_the_fermi_level_percent": {"As 4p": 52, "Pd 4d": 22, "Sr 4d": 21, "As 4s": 2, "the rest": 4}, "states_at_the_fermi_level_per_eV_per_atom_of_its_element": {"Sr 4d": 0.27, "Pd 4d": 0.41, "As 4s": 0.015, "As 4p": 0.5}}, "structure": {"cell": {"a": 11.474, "b": 4.443, "c": 8.546, "beta": 98.69}, "sites": [["Sr", "2a", 0, 0, 0], ["Sr", "4i", 0.3368, 0, 0.3346], ["Pd", "4i", 0.3896, 0, 0.7185], ["As", "4i", 0.0572, 0, 0.3846], ["As", "4i", 0.2792, 0, 0.941]], "relaxed_in": "r²SCAN", "starting_structure": "a calculated one from the Alexandria database"}, "ground_state": {"method": "r²SCAN", "program": "our DFT code", "energy_above_hull_meV_per_atom": 7, "magnetic_order": "none"}, "notes_on_the_results": {"notes": ["Within 1.5 eV of the Fermi level the density of states, per eV and atom and averaged over about 0.1 eV, is highest (0.69) at the lower end of that range. Within 1.5 eV of the Fermi level it is lowest (0.076) at +0.70 eV."]}, "run_times": {"this_property": ["Our DFT code, r²SCAN single point with density of states, 2 runs (9 atoms, 405 k-points, 2,048-point k-mesh for the density of states): 51 to 61 s each on 16 vCPUs (AMD EPYC).", "Of these, the runs added for the analysis of the shells (methods run: r²SCAN) used 14 vCPU-minutes.", "Of these, the runs added for the analysis of the Fermi level (methods run: r²SCAN) used 16 vCPU-minutes.", "A calculation may also rest on runs that weren't added for it."]}}